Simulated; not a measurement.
{"material": "amorphous Sn₅₀Al₃₁In₁₉ oxide", "family": "amorphous oxide semiconductors", "design": {"base": "Sn", "second": "Al", "second_percent": 31, "third": "In", "third_percent": 19, "fourth": null, "fourth_percent": 0}, "nominal_atomic_percent": {"Al": 11.27, "In": 6.91, "O": 63.64, "Sn": 18.18}, "method": "One cell of this glass, which learned potentials quenched from the melt and DFT then relaxed. One cell's values scatter about the glass's. Springs kept the hot anions from pairing. So fast a quench leaves more disorder than a real glass has, and the composition may really crystallise or unmix. VASP then calculated the cells in r²SCAN+rVV10 at one k-point, without spin. A cell counts as relaxed if no force is over 0.15 eV/Å. A learned potential proposes how the ions follow a strain or a field, and directions in which it slides are pinned. That can leave one cell's modulus a fifth too high. The moduli are Voigt's averages, an upper bound. Neighbours are counted within 1.32 times the cation's usual distance to its three nearest anions, and their means are over the cations. The mean bond length averages each kind of bond's median. The formation energy is from the elements' crystals and molecules, whose runs had their own cutoff and k-meshes, with no correction. The electrons' responses are plain r²SCAN's. The spectrum is of independent electrons on a finer mesh, with the empty bands raised by HSE06's shift. Tauc's line is fitted where α is 30,000 to 200,000 per cm, and no gap is given where it ends well below the cells' lowest transitions. The index is at 633 nm, from ε∞ in a finite field, with that spectrum's dispersion.", "check_against_measurements": {"summary": "Against measurements on dense films and bulk glasses of oxides and oxynitrides, this method's mean error, and its root-mean-square error in a change, were: density 1% low and 5% (45 cases); Young's modulus 18% low and 21% (29 cases); index 1% high and 3% (34 cases); dielectric constant κ 3% low and 37% (76 cases); Tauc gap 13% low and 23% (31 cases, and 1 with no value). Over amorphous materials of all sorts, they were 1% high and 2% for 50 bond lengths, and 1% high and 13% for 53 coordination numbers. No formation energy or thermal conductivity was compared.", "properties": {"density": {"bar": "met", "least_change_taken_as_resolved": "12%"}, "Young's modulus": {"bar": "missed, with an error in a change of 21% (23% among films), against a bar of 11% and 64% for predicting no change", "least_change_taken_as_resolved": "26%"}, "refractive index": {"bar": "missed, with an error in a change of 4.1% among films, against a bar of 3.5% and 19% for predicting no change", "least_change_taken_as_resolved": "7%"}, "dielectric constant κ": {"bar": "missed, with an error in a change of 37% (45% among films), against a bar of 15% and 90% for predicting no change", "least_change_taken_as_resolved": "57%"}, "mean bond length": {"bar": "missed, with an error in a change of 2.7% among films, against a bar of 2% and 22% for predicting no change", "least_change_taken_as_resolved": "4%"}, "mean coordination number": {"bar": "missed, with an error in a change of 13% (15% among films), against a bar of 10% and 69% for predicting no change", "least_change_taken_as_resolved": "17%"}}}, "atoms_in_the_cell": {"Al": 11, "In": 7, "O": 63, "Sn": 18}, "density_g_per_cm3": 5.936, "youngs_modulus_gpa": 137.666, "mean_coordination": 5.5, "mean_bond_length_angstrom": 2.022, "formation_energy_ev_per_atom": -2.17, "bulk_modulus_gpa": 119.736, "shear_modulus_gpa": 52.61, "failures": [], "structure_from_the_learned_potential": {"cubic_cell_side_angstrom": 10.598, "positions_angstrom": {"Al": [[9.405, 6.217, 0.978], [8.12, 1.992, 2.972], [0.581, 9.423, 0.548], [10.085, 1.63, 5.493], [6.469, 6.934, 0.403], [8.785, 8.316, 9.526], [2.996, 3.121, 0.75], [7.254, 2.794, 5.849], [1.162, 5.725, 5.654], [2.538, 0.525, 10.116], [7.12, 4.89, 8.418]], "In": [[0.311, 2.656, 8.884], [2.914, 5.072, 8.625], [4.897, 9.813, 2.387], [2.394, 1.262, 6.551], [10.418, 3.857, 2.703], [2.527, 8.574, 8.208], [4.64, 4.674, 6.292]], "O": [[2.565, 5.319, 6.573], [1.228, 4.598, 4.275], [4.546, 2.523, 10.525], [6.746, 2.416, 4.18], [3.778, 0.108, 5.609], [1.451, 9.808, 9.534], [9.23, 1.472, 9.364], [9.511, 10.451, 5.706], [7.111, 4.412, 6.51], [7.639, 5.528, 3.913], [1.81, 2.959, 2.227], [3.842, 7.791, 6.515], [6.689, 3.205, 9.127], [5.803, 1.976, 6.566], [2.645, 6.142, 2.518], [8.04, 7.334, 1.11], [9.375, 9.525, 0.093], [6.62, 10.043, 1.162], [3.95, 3.478, 7.845], [5.937, 10.363, 4.218], [4.97, 7.947, 0.602], [4.633, 9.036, 8.491], [5.488, 5.883, 7.888], [9.304, 9.297, 8.123], [3.631, 2.941, 5.046], [6.502, 7.262, 5.611], [6.992, 9.628, 6.79], [3.402, 0.857, 8.452], [10.104, 5.326, 6.245], [10.338, 8.958, 2.286], [4.453, 8.111, 3.556], [2.117, 9.409, 3.425], [6.975, 8.168, 9.5], [4.216, 3.518, 2.157], [5.689, 5.923, 1.779], [1.412, 0.293, 1.116], [9.08, 7.93, 5.307], [3.973, 10.431, 0.392], [9.349, 4.495, 0.871], [7.045, 2.833, 1.469], [10.396, 6.117, 2.424], [8.167, 6.446, 7.78], [0.669, 7.309, 7.557], [1.674, 9.629, 6.525], [0.937, 4.612, 8.988], [1.065, 1.302, 4.63], [9.83, 6.928, 9.965], [2.939, 6.96, 9.38], [1.339, 7.384, 4.904], [9.414, 2.102, 1.673], [6.52, 0.565, 9.057], [0.555, 2.025, 6.962], [3.464, 4.821, 0.128], [7.276, 8.326, 3.302], [8.357, 0.196, 3.267], [8.538, 1.896, 6.611], [8.915, 4.185, 8.845], [3.859, 0.951, 2.979], [9.303, 2.725, 4.24], [1.944, 2.264, 10.149], [6.68, 5.398, 10.176], [1.679, 8.012, 0.989], [4.614, 5.366, 4.387]], "Sn": [[10.454, 8.795, 6.453], [1.851, 0.848, 2.921], [5.752, 7.848, 7.367], [8.242, 6.058, 5.706], [10.084, 5.775, 8.308], [3.063, 4.314, 3.547], [8.428, 2.916, 10.585], [7.687, 9.552, 4.868], [3.282, 6.802, 0.73], [1.082, 7.569, 2.9], [8.388, 9.298, 1.876], [8.181, 0.39, 7.884], [5.986, 6.682, 3.652], [5.613, 4.064, 0.807], [4.98, 1.45, 4.667], [3.141, 8.845, 5.038], [5.58, 9.681, 10.073], [5.1, 2.039, 8.589]]}}, "structure_relaxed_by_dft": {"cubic_cell_side_angstrom": 10.59, "positions_angstrom": {"Al": [[9.39, 6.218, 0.989], [8.109, 1.995, 2.959], [0.567, 9.423, 0.541], [10.08, 1.622, 5.481], [6.47, 6.911, 0.397], [8.783, 8.303, 9.492], [2.983, 3.133, 0.75], [7.26, 2.79, 5.838], [1.161, 5.722, 5.659], [2.532, 0.522, 10.108], [7.118, 4.874, 8.409]], "In": [[0.315, 2.637, 8.881], [2.926, 5.078, 8.618], [4.903, 9.801, 2.396], [2.421, 1.337, 6.533], [10.407, 3.857, 2.713], [2.519, 8.584, 8.2], [4.655, 4.666, 6.288]], "O": [[2.581, 5.32, 6.557], [1.22, 4.602, 4.276], [4.544, 2.545, 10.512], [6.741, 2.42, 4.17], [3.783, 0.125, 5.614], [1.433, 9.806, 9.527], [9.213, 1.469, 9.354], [9.534, 10.43, 5.645], [7.114, 4.406, 6.506], [7.654, 5.513, 3.904], [1.797, 2.974, 2.215], [3.847, 7.776, 6.504], [6.699, 3.182, 9.088], [5.8, 1.986, 6.554], [2.648, 6.157, 2.526], [8.026, 7.327, 1.119], [9.356, 9.511, 0.08], [6.614, 10.035, 1.157], [3.92, 3.455, 7.822], [5.937, 10.354, 4.228], [4.97, 7.922, 0.6], [4.627, 9.024, 8.484], [5.477, 5.868, 7.899], [9.307, 9.29, 8.095], [3.613, 2.93, 5.041], [6.491, 7.218, 5.617], [6.986, 9.613, 6.778], [3.397, 0.847, 8.447], [10.1, 5.314, 6.249], [10.322, 8.959, 2.281], [4.451, 8.107, 3.566], [2.101, 9.408, 3.443], [6.972, 8.147, 9.488], [4.205, 3.51, 2.17], [5.711, 5.907, 1.785], [1.413, 0.293, 1.114], [9.062, 7.915, 5.307], [3.966, 10.417, 0.393], [9.31, 4.5, 0.886], [7.035, 2.813, 1.473], [10.396, 6.119, 2.423], [8.165, 6.432, 7.785], [0.662, 7.305, 7.56], [1.682, 9.639, 6.515], [0.952, 4.596, 8.981], [1.077, 1.333, 4.622], [9.816, 6.915, 9.966], [2.92, 6.97, 9.373], [1.303, 7.389, 4.92], [9.41, 2.104, 1.662], [6.501, 0.553, 9.05], [0.548, 2.022, 6.954], [3.441, 4.833, 0.141], [7.267, 8.321, 3.308], [8.34, 0.204, 3.248], [8.529, 1.858, 6.588], [8.913, 4.175, 8.842], [3.856, 0.95, 2.973], [9.29, 2.723, 4.238], [1.948, 2.259, 10.147], [6.669, 5.368, 10.169], [1.667, 8.018, 0.993], [4.627, 5.351, 4.381]], "Sn": [[10.467, 8.78, 6.416], [1.849, 0.854, 2.915], [5.751, 7.838, 7.363], [8.244, 6.047, 5.703], [10.087, 5.763, 8.311], [3.056, 4.323, 3.554], [8.413, 2.922, 10.569], [7.698, 9.556, 4.861], [3.26, 6.812, 0.727], [1.079, 7.578, 2.91], [8.376, 9.29, 1.871], [8.165, 0.383, 7.894], [5.993, 6.674, 3.65], [5.603, 4.058, 0.837], [4.982, 1.453, 4.656], [3.149, 8.86, 5.048], [5.571, 9.661, 10.069], [5.089, 2.034, 8.581]]}}, "run_times": ["melt and quench on the learned potential PET-MAD-S 1.6 (with VASP's single points, to correct its pressure), 6 runs (99 atoms): 1,876 to 4,034 s each on 16 vCPUs (AMD EPYC, Intel Xeon).", "r²SCAN+rVV10 relaxation in VASP, 6 runs (99 atoms): 344 to 1,403 s each on 16 vCPUs (AMD EPYC).", "r²SCAN response to a field in VASP, 4 runs (99 atoms): 2,293 to 3,090 s each on 16 vCPUs (AMD EPYC).", "r²SCAN+rVV10 force constants in VASP, 4 runs (99 atoms): 1,146 to 1,672 s each on 16 vCPUs (AMD EPYC).", "r²SCAN+rVV10 elastic constants in VASP, 6 runs (99 atoms): 1,008 to 1,868 s each on 16 vCPUs (AMD EPYC).", "HSE06 levels in VASP, 4 runs (99 atoms): 242 to 303 s each on 16 vCPUs (AMD EPYC).", "r²SCAN optical spectrum in VASP, 4 runs (99 atoms): 1,478 to 4,275 s each on 16 vCPUs (AMD EPYC)."]}